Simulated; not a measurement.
{"formula": "Fe3C", "space_group": "P6_322", "property": "magnetic moments under pressure", "method": {"name": "r²SCAN, from cells of slightly less and more volume with the shape and atoms relaxed, at 0 K", "program": "dft", "known_error": "In our tests of r²SCAN on three strongly magnetic metals, the net moment's fall with pressure was within 12% of the measured one in two of them, but three times too small in YFe₂, and in 29 crystals whose d ln m/d ln V was 1 or more, another meta-GGA found no magnetic order in half, and typically differed by a factor of two in the rest."}, "notes": ["The remaining notes are on the crystal's structure and ground state.", "r²SCAN puts the magnetic metals Cr, Fe and Co too low in energy beside many of their compounds, so one that has been made can seem unstable, most of all where that element is among its competing phases.", "r²SCAN can give a metal moments that are too large, or that the real one lacks, and can choose the wrong order."], "caution": "Some of these results are doubtful; see the notes after them.", "values": {"log_moment_slope_with_log_volume": 0.85, "hydrostatic_bulk_modulus_GPa": 200}, "measured": ["Measured on Fe3C (cementite, Pnma): bulk modulus 175 GPa (300 K, compression to 73 GPa, powder X-ray diffraction).", "Measured on Fe3C (phase not stated): bulk modulus 174 GPa (third-order Birch-Murnaghan fit, compression).", "Measured on Fe3C (Pnma): bulk modulus 174 GPa (powder, 295 K, X-ray diffraction in a diamond anvil cell)."], "structure": {"cell": {"a": 4.664, "c": 4.32}, "sites": [["Fe", "6g", 0.3165, 0, 0], ["C", "2c", "1/3", "2/3", 0.25]], "relaxed_in": "r²SCAN", "starting_structure": "a calculated one from the Materials Project"}, "ground_state": {"method": "r²SCAN", "program": "dft", "energy_above_hull_meV_per_atom": 149, "magnetic_order": "ferromagnetic"}, "notes_on_the_results": {"notes": ["With 2% less and more volume (steps of 0.02 in ln V), and the shape and atoms relaxed, in the same magnetic order, the pressure changes by +4.23 and −3.78 GPa, which is a bulk modulus of 200 GPa. Each 1% of volume changes a by 0.30% and c by 0.39%.", "The integral of the spin density's size, which is 1.97 μB per atom, changes by −1.67% when squeezed and by +1.74% when stretched, so d ln m/d ln V is 0.85. The net moment changes by −0.107 and +0.115 μB per formula unit.", "Its elastic constants didn't settle whether the structure is mechanically stable, and these results are for it with its symmetry kept."]}, "run_times": {"this_property": ["r²SCAN relaxation in a fixed cell, 5 runs (8 atoms, 1,452 k-points, spin-polarised): from 11 s (1 step) to 22 s (3 steps) on 16 vCPUs (AMD EPYC), summing to 86 s."]}}